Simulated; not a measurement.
{"formula": "Sc6Mg2ON", "space_group": "Fm-3m", "property": "relaxed structure and formation energy", "method": {"name": "r²SCAN", "program": "dft", "known_error": "On compounds other than oxides and halides in our tests, it missed measured formation enthalpies by 0.06 eV per atom and volumes by 1.6% on average. Its competing phases and elements may have used any of our builds. Put on one zero, their energies agreed within 0.13 meV per atom in nine of ten, but about one magnetic run in fifty ended in another state."}, "notes": ["A learned potential took the relaxation's first steps, and DFT finished it. No distortion of lower symmetry was looked for, except any that an order of spins or orbitals brings, so the crystal may be unstable against one.", "The hull is built from a list of measured and predicted phases of these elements, in the same method. Most of those were relaxed by a learned potential and then loosely by DFT, which in a few left the potential's cell as it was.", "In our tests the cohesive energies of 22 transition metals missed by 0.4 eV per atom on average, and a compound carries its elements' errors in proportion.", "The states at the Fermi level are averaged over about 0.1 eV.", "Our list of phases has no other structure of this formula, so none was compared."], "structure": {"cell": {"a": 8.994}, "sites": [["Sc", "24e", 0.2523, 0, 0], ["Mg", "8c", 0.25, 0.25, 0.25], ["O", "4a", 0, 0, 0], ["N", "4b", 0.5, 0.5, 0.5]], "relaxed_in": "r²SCAN", "before_relaxation": {"source": "a calculated one from the Alexandria database", "space_group": "Fm-3m", "cell": {"a": 9.028}, "sites": [["Sc", "24e", 0.2526, 0, 0], ["Mg", "8c", 0.25, 0.25, 0.25], ["O", "4a", 0, 0, 0], ["N", "4b", 0.5, 0.5, 0.5]]}}, "values": {"formation_energy_eV_per_atom": -1.128, "energy_above_hull_meV_per_atom": 0, "cohesive_energy_eV_per_atom": 4.65, "band_gap_eV": 0.0, "states_at_fermi_level_per_eV_per_atom": 0.39, "unenhanced_sommerfeld_coefficient_mJ_per_K2_per_mol_of_atoms": 0.91, "density_g_per_cm3": 3.18, "volume_Å3_per_atom": 18.19, "magnetic_order": "none", "dimensions_of_bonding": 3, "is_polar": false, "nearest_neighbours_Å": {"Sc–N": 2.23, "Sc–O": 2.27, "Sc–Mg": 3.18}, "neighbours": {"Sc": "1 N at 2.23 Å, 1 O at 2.27 Å (N–Sc–O 180°), 8 Sc (4 at 3.15 and 4 at 3.21 Å) and 4 Mg at 3.18 Å", "Mg": "12 Sc at 3.18 Å [cuboctahedron]", "O": "6 Sc at 2.27 Å [OSc₆ octahedron]", "N": "6 Sc at 2.23 Å [NSc₆ octahedron]"}, "lowest_mixture_of_other_formulas": [{"formula": "Sc4Mg3", "space_group": "I4/mmm", "share_of_atoms": 0.35, "formation_energy_eV_per_atom": -0.036, "structure_is_from": "Alexandria"}, {"formula": "Sc3ON2", "space_group": "Immm", "share_of_atoms": 0.3, "formation_energy_eV_per_atom": -2.604, "structure_is_from": "Alexandria"}, {"formula": "Sc3MgO", "space_group": "Pm-3m", "share_of_atoms": 0.25, "formation_energy_eV_per_atom": -1.324, "structure_is_from": "OQMD"}, {"formula": "Sc", "share_of_atoms": 0.1}], "energy_above_that_mixture_meV_per_atom": -3}, "notes_on_the_results": {"notes": ["The formation energy is relative to hcp Sc (ferromagnetic in r²SCAN, unlike the real metal; the moments lower that metal by about 40 meV per Sc atom), hcp Mg, O₂ molecules and N₂ molecules.", "The relaxed crystal is itself among the listed phases, one from Alexandria.", "No lower state came from starting with parallel spins."]}, "run_times": {"relaxation_and_ground_state": ["The learned potential PET-MAD, first guess at the structure, which DFT may not use (10 atoms): 10 s on 4 vCPUs (AMD EPYC).", "r²SCAN single point, 5 runs (10 atoms): from 5 s (6×6×6 k-mesh, light settings) to 11 s (6×6×6 k-mesh, spin-polarised, light settings) on 4 vCPUs (AMD EPYC), summing to 45 s.", "r²SCAN relaxation (10 atoms, 6×6×6 k-mesh, 4 steps): 10 s on 4 vCPUs (AMD EPYC).", "r²SCAN single point with band energies (10 atoms, 6×6×6 k-mesh, bands at 68 k-points): 12 s on 4 vCPUs (AMD EPYC).", "Together these used 5.1 vCPU-minutes."]}}